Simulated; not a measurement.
{"formula": "CdIn2Te4", "space_group": "I-4", "property": "relaxed structure and ground state", "method": {"name": "rVV10", "program": "VASP 6.6.1", "in_general": "The crystal is relaxed with density functional theory in VASP, a plane-wave PAW code, using rVV10, a nonlocal van der Waals functional, with spin. DFT starts from a learned potential's guess (PET-MAD or PET-OMat) where that lies near the starting structure, and from the starting structure too where the guess goes far. A few collinear magnetic orders are tried wherever a moment survives, and the relaxation keeps the starting symmetry unless such an order lowers it. All this is at 0 K, for perfectly ordered crystals, without zero-point energy, spin–orbit coupling or a Hubbard U. VASP gives the energies, forces and stresses, and our own optimiser moves the atoms and the cell, with the stress corrected for the finite cutoff.", "caveats": ["Spin–orbit coupling, which is left out, may narrow or close this gap. In our tests on 257 tellurides, pooled over methods from PBE and r²SCAN to hybrids and G₀W₀, it took 0.2 eV off the gap in the median, and up to 0.6."]}, "values": {"volume_Å3_per_atom": 36.75, "density_g_per_cm3": 5.5, "formation_energy_eV_per_atom": -0.333, "band_gap_eV": 0.54, "least_direct_gap_eV": 0.54, "magnetic_order": "none"}, "structure": {"cell": {"a": 6.364, "c": 12.703}, "sites": [["Cd", "2a", 0, 0, 0], ["In", "2b", 0, 0, 0.5], ["In", "2c", 0, 0.5, 0.25], ["Te", "8g", 0.2189, 0.2781, 0.6392]], "relaxed_in": "rVV10", "starting_structure": "a measured one from the Crystallography Open Database", "before_relaxation": {"space_group": "I-4", "cell": {"a": 6.205, "c": 12.401}, "sites": [["Cd", "2a", 0, 0, 0], ["In", "2b", 0, 0, 0.5], ["In", "2c", 0, 0.5, 0.25], ["Te", "8g", 0.24, 0.26, 0.63]]}}, "measured": ["Measured at an unlisted temperature: a = 6.205 Å and c = 12.401 Å (Hahn et al., Zeitschrift für anorganische und allgemeine Chemie 279, 241, 1955; COD 1537379). The relaxed volume is 7.8% larger. In the measured cell, the relaxed fractional coordinates put every atom within 0.21 Å of its measured place."], "notes_on_the_results": {"notes": ["Relaxed CdIn₂Te₄: space group I-4, 7 atoms in the primitive cell, 36.75 Å³ per atom, 5.50 g/cm³", "Neighbours: Cd has 4 Te at 2.89 Å [CdTe₄ tetrahedron, angles 104 to 112°]. In1 has 4 Te at 2.86 Å [InTe₄ tetrahedron, angles 104 to 112°]. In2 has 4 Te at 2.88 Å [InTe₄ tetrahedron, angles 104 to 122°]. Te has 2 In at 2.86 and 2.88 Å and 1 Cd at 2.89 Å.", "Formation energy: −0.333 eV per atom, from hcp Cd (space group P6_3/mmc), fcc In (space group Fm-3m, not its usual form) and trigonal Te (space group P3_121).", "Magnetism: no moments survive from a start with parallel spins.", "Band gap (rVV10): 0.54 eV, direct, at Γ. Spin–orbit coupling, which is left out, may narrow or close this gap. In our tests on 257 tellurides, pooled over methods from PBE and r²SCAN to hybrids and G₀W₀, it took 0.2 eV off the gap in the median, and up to 0.6."]}, "run_times": {"this_calculation": ["VASP, rVV10 single point, 2 runs (7 atoms): 21 s (16 k-points, spin-polarised, light settings) and 65 s (128 k-points) on 16 vCPUs (AMD EPYC).", "The learned potential PET-OMat, finite-difference Hessian to precondition DFT's relaxation, 2 runs (7 atoms): 6 to 7 s each on 4 vCPUs (AMD EPYC).", "VASP, rVV10 relaxation, 2 runs (7 atoms): 87 s (36 k-points, 4 steps) and 2.0 min (75 k-points, 3 steps) on 16 vCPUs (AMD EPYC).", "VASP, rVV10 single point with band energies (7 atoms, 75 k-points, bands at 123 k-points): 98 s on 16 vCPUs (AMD EPYC).", "Together these used 1.8 vCPU-hours."]}}